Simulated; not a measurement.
{"formula": "Ba2CdCl6", "space_group": "P2_1/c", "property": "relaxed structure and formation energy", "method": {"name": "r²SCAN+rVV10", "program": "dft", "known_error": "On compounds with a large volume per atom in our tests, it missed measured formation enthalpies by 0.06 eV per atom and volumes by 1.7% on average. Its competing phases and elements may have used any of our builds. Put on one zero, their energies agreed within 0.13 meV per atom in nine of ten, but about one magnetic run in fifty ended in another state."}, "notes": ["A learned potential took the relaxation's first steps, and DFT finished it. No distortion of lower symmetry was looked for, except any that an order of spins or orbitals brings, so the crystal may be unstable against one.", "The hull is built from a list of measured and predicted phases of these elements, in the same method. Most of those were relaxed by a learned potential and then loosely by DFT, which in a few left the potential's cell as it was.", "A label such as Cl1 counts that element's sites, in the structure's order.", "The formation energy is relative to bcc Ba, hcp Cd and Cl₂ molecules.", "Our list of phases has no other structure of this formula, so none was compared.", "The gap of a halide in r²SCAN+rVV10 is typically 25 to 35% too narrow, by our tests."], "values": {"formation_energy_eV_per_atom": -2.484, "energy_above_hull_meV_per_atom": 12, "cohesive_energy_eV_per_atom": 4.0, "band_gap_eV": 4.89, "gap_is_direct": true, "least_direct_gap_eV": 4.89, "density_g_per_cm3": 3.92, "volume_Å3_per_atom": 28.22, "magnetic_order": "none", "dimensions_of_bonding": 3, "is_polar": false, "nearest_neighbours_Å": {"Cd–Cl": 2.57, "Ba–Cl": 3.11}, "neighbours": {"Ba": "9 Cl (8 at 3.11 to 3.26 and 1 at 3.71 Å)", "Cd": "6 Cl (2 at 2.57, 2 at 2.63 and 2 at 2.68 Å) [CdCl₆ octahedron, angles 84 to 96°]", "Cl1": "1 Cd at 2.57 Å and 3 Ba (1 at 3.13, 1 at 3.15 and 1 at 3.71 Å)", "Cl2": "1 Cd at 2.68 Å and 3 Ba (1 at 3.15, 1 at 3.22 and 1 at 3.24 Å)", "Cl3": "1 Cd at 2.63 Å and 3 Ba (1 at 3.11, 1 at 3.17 and 1 at 3.26 Å)"}, "shortest_distances_of_other_pairs_Å": {"Ba–Cd": 3.95}, "lowest_mixture_of_other_formulas": [{"formula": "BaCl2", "space_group": "Pnma", "share_of_atoms": 0.667, "formation_energy_eV_per_atom": -3.03, "structure_is_from": "the Materials Project"}, {"formula": "CdCl2", "space_group": "R-3m", "share_of_atoms": 0.333, "formation_energy_eV_per_atom": -1.429, "structure_is_from": "the Materials Project"}], "energy_above_that_mixture_meV_per_atom": 12}, "structure": {"cell": {"a": 6.513, "b": 8.124, "c": 11.405, "beta": 122.7}, "sites": [["Ba", "4e", 0.2893, 0.1084, 0.7399], ["Cd", "2a", 0, 0, 0], ["Cl", "4e", 0.1663, 0.0251, 0.2613], ["Cl", "4e", 0.2057, 0.7014, 0.0525], ["Cl", "4e", 0.3869, 0.1639, 0.0493]], "relaxed_in": "r²SCAN+rVV10", "before_relaxation": {"source": "a calculated one from the Alexandria database", "space_group": "P2_1/c", "cell": {"a": 6.904, "b": 8.187, "c": 11.734, "beta": 123.92}, "sites": [["Ba", "4e", 0.2813, 0.1093, 0.7432], ["Cd", "2a", 0, 0, 0], ["Cl", "4e", 0.1448, 0.0302, 0.2558], ["Cl", "4e", 0.2105, 0.7011, 0.0561], ["Cl", "4e", 0.377, 0.1607, 0.0538]]}}, "notes_on_the_results": {"notes": ["Through its 9 Cl, Ba shares faces with 2 Ba and 2 Cd, edges with 2 Ba and 1 Cd, and corners with 8 Ba and 1 Cd. Through its 6 Cl, Cd shares faces with 4 Ba, edges with 2 Ba, and corners with 2 Ba.", "The relaxed crystal is itself among the listed phases, one from Alexandria.", "No moments survive from a start with parallel spins.", "The band gap is direct, at Γ."]}, "run_times": {"relaxation_and_ground_state": ["The learned potential PET-MAD, first guess at the structure, which DFT may not use (18 atoms): 12 s on 4 vCPUs (AMD EPYC).", "r²SCAN+rVV10 single point, 2 runs (18 atoms): 22 s (72 k-points) and 27 s (24 k-points, spin-polarised) on 4 vCPUs.", "r²SCAN+rVV10 relaxation (18 atoms, 24 k-points, 5 steps): 31 s on 4 vCPUs (Intel Xeon Platinum 8488C).", "r²SCAN+rVV10 single point with band energies, 2 runs (18 atoms, 24 k-points): 11 s (bands at 5 k-points) and 32 s (bands at 56 k-points) on 4 vCPUs (AMD EPYC).", "Together these used 9.0 vCPU-minutes."]}}